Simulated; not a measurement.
{"formula": "NiGaV3Se8", "space_group": "R3m", "property": "Bader charges", "method": {"name": "r²SCAN, with Bader's analysis of the density", "program": "our DFT code", "known_error": "In our tests on over 100 crystals, our DFT code's and VASP's mean charges of an element differed by 0.01 e in the median, and by about 0.3 e at most, in perchlorates, where our DFT code's match a calculation with all the electrons."}, "notes": ["Sites are numbered by element in the order of the structure's list, and are given only where an element's atoms differ by 0.05 e or more.", "A Bader charge is not an oxidation state: in a salt it's usually smaller, and in an alloy it also counts how the atoms share the space.", "Our own script averages the atoms' charges, and gives any maximum of the density on a bond between two like atoms of a non-metal or metalloid to those atoms.", "The remaining notes are on the crystal's structure and ground state.", "r²SCAN's large moments can open a gap in a chalcogenide or pnictide of Fe, Co or Ni that is really a metal, as FeSe is, though a real gap may also be over twice as wide.", "r²SCAN can choose the wrong magnetic order, or give one to a crystal that really has none."], "caution": "The crystal's structure or ground state is in some doubt; see the notes after the results.", "structure": {"cell": {"a": 7.232, "c": 17.883}, "sites": [["Ni", "3a", 0, 0, 0], ["Ga", "3a", 0, 0, 0.3799], ["V", "9b", 0.1434, 0.8566, 0.8439], ["Se", "3a", 0, 0, 0.2439], ["Se", "3a", 0, 0, 0.7518], ["Se", "9b", 0.1521, 0.8479, 0.0923], ["Se", "9b", 0.1671, 0.8329, 0.5908]], "relaxed_in": "r²SCAN", "starting_structure": "a calculated one, made by putting other elements into a structure from the Materials Project or the Crystallography Open Database and relaxing it with the learned potential PET-OMat"}, "values": {"mean_charges_e": {"Ni": 0.65, "Ga": 1.05, "V": 1.4, "Se": -0.74}, "charges_of_unlike_sites_e": {"Se1": -0.83, "Se2": -0.79, "Se3": -0.75, "Se4": -0.67}, "mean_basin_volumes_Å3": {"Ni": 11.1, "Ga": 14.9, "V": 10.2, "Se": 26.7}}, "ground_state": {"method": "r²SCAN", "program": "our DFT code", "energy_above_hull_meV_per_atom": 5, "magnetic_order": "antiferromagnetic", "kind_of_order_is_decided_in_this_method": false}, "notes_on_the_results": {"notes": ["The remaining notes are on the crystal's structure and ground state.", "The magnetic order is undecided, since the lowest states are too close to rank with confidence.", "The Ni ions lie on a symmetry axis and, by a rough count from the net moment, may have their d level partly filled, and no run started from a Jahn–Teller distortion that alternates from ion to ion. So r²SCAN could have missed a gap that needs such a distortion, or an order of the orbitals or charges."]}, "run_times": {"this_property": ["Our DFT code, r²SCAN single point with Bader charges (26 atoms, 200 k-points, spin-polarised): 1.8 min on 16 vCPUs (AMD EPYC)."]}}